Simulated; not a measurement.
{"material": "amorphous Si₆₀Al₄₀ oxynitride with 31% N", "nominal_atomic_percent": {"Al": 15.63, "N": 18.88, "O": 42.03, "Si": 23.45}, "how_its_cells_were_made": "The learned potential PET-MAD-S 1.6 cooled 6 melts of about 99 atoms (starting temperature 3900 to 4300 K) at 86 to 95 K/ps, with its pressure corrected to DFT's, to 45% of their starting temperature, and then to 300 K in a few ps. VASP, in r²SCAN+rVV10 without spin, then relaxed each glass's atoms and volume at 0 K. Springs kept the hot anions from pairing. So fast a quench leaves more disorder than a real glass has, and the composition may really crystallise or unmix.", "cells": 6, "density": {"method": "The volume that VASP's r²SCAN+rVV10 gave after the learned potential's quench.", "known_error": "It was 4% from the measured density (root mean square) in 45 oxide glasses and dense films.", "g_per_cm3": 2.85}, "thermal_conductivity": {"method": "Calculated by the harmonic theory of Allen and Feldman, in r²SCAN+rVV10 without spin, by our plane-wave PAW DFT code. That relaxed each cell's atoms again at its volume, to 0.003 eV/Å, and found its force constants by perturbation theory, at 500 eV and Γ. They were interpolated to 4×4×4 wavevectors, with the long-ranged forces of the Born charges. A mode's diffusivity sums its couplings to the others by the heat flux, and we gave that sum's delta function a Gaussian's standard deviation of 1.6 to 1.7 meV, which is four spacings of the lower half of the modes. The modes have Bose–Einstein statistics, and the structure is frozen at every temperature. Anharmonicity, the long free paths of sound waves, any electrons' heat and a film's interfaces are left out.", "known_error": "It usually reads low, and it failed its check on films. For about 55 bulk oxide glasses at room temperature, it gave a median 0.8 of the measured value, and 0.65 to 1.1 for eight in ten. About a quarter of those were measured as diffusivities, which we multiplied by our own heat capacities. For 19 oxide and nitride films the median was 0.8 too, but that range was 0.5 to 1.6, and it predicted the changes between one laboratory's films no better than assuming none. In–Zn and In–Ga–Zn oxides read 0.45 to 0.75, and no oxide of Hf or Zr could be checked. Other temperatures are nearly unchecked, and the cold values can be much lower still, as Si₃N₄'s was at 100 K.", "numerical_tests": "In tests on three to fourteen oxide cells each, other k-points, a higher cutoff or HSE06 moved the value at 300 K by under 2%. Twice the atoms moved Al₂O₃'s by 2%, and SiO₂'s by −1 ± 8%. VASP's force constants, with our own sum, agreed within 3% in two cells.", "cautions": ["Some of these results are doubtful; see the notes after them."], "at_300_k_w_per_m_k": 1.21, "its_standard_error_over_the_cells": 0.02, "by_cell_at_300_k_w_per_m_k": {"1": 1.23, "2": 1.28, "3": 1.16, "4": 1.26, "5": 1.18, "6": 1.15}, "thermal_diffusivity_at_300_k_mm2_per_s": 0.573, "by_temperature_w_per_m_k": {"100 K": 0.486, "150 K": 0.752, "200 K": 0.951, "250 K": 1.1, "300 K": 1.21, "400 K": 1.36, "500 K": 1.45, "600 K": 1.5}, "notes_on_the_results": {"cautions": ["In cells 4 and 5, halving or doubling the Gaussian changes the value at 100 K by 10 to 11%."]}}, "minimum_thermal_conductivity": {"method": "Cahill and Pohl's formula, for comparison, with the speeds of sound from Voigt's averages of VASP's r²SCAN+rVV10 elastic constants. For those a learned potential proposed how the ions follow a strain.", "known_error": "For about 75 oxides and nitrides, the value at 300 K was a median 1.0 times the measured one, and 0.7 to 1.6 for eight in ten. Such cells' Young's moduli average about a fifth under the measured ones, so the speeds are probably a tenth low.", "longitudinal_and_transverse_speeds_km_per_s": [8.01, 4.53], "at_300_k_w_per_m_k": 1.4, "at_high_temperature_w_per_m_k": 1.8}, "thermodynamics": {"method": "Our harmonic sums over the same r²SCAN+rVV10 modes of our DFT code, at constant volume.", "known_error": "They weren't checked against measurements. They leave out anharmonicity, expansion, the glass transition and the configurational entropy.", "heat_capacity_j_per_g_k": {"100 K": 0.216, "150 K": 0.377, "200 K": 0.519, "250 K": 0.639, "300 K": 0.739, "400 K": 0.886, "500 K": 0.982, "600 K": 1.05}, "vibrational_entropy_at_300_k_j_per_k_and_mole_of_atoms": 12.4, "zero_point_energy_mev_per_atom": 102.0}, "vibrations": {"method": "Our sums over the same harmonic r²SCAN+rVV10 modes and Allen–Feldman diffusivities of our DFT code, with the cells pooled. A participation ratio is 1 where all atoms share a mode's energy equally.", "known_error": "They weren't checked against measurements. In four cells of various glasses, VASP's wavenumbers agreed within about 5 cm⁻¹ (root mean square). So small a cell describes the lowest band poorly, and overstates a localised mode's participation ratio.", "columns": ["per cent of the modes", "their mean diffusivity in mm²/s", "per cent of the conductivity at 300 K", "their mean participation ratio at Γ", "per cent of the infrared intensity at Γ, by the Born charges of every cell"], "by_wavenumber_per_cm": {"0 to 100": [2.4, 1.368, 9.4, 0.37, 0.1], "100 to 200": [10.2, 0.788, 22.3, 0.46, 0.9], "200 to 300": [13.3, 0.676, 23.4, 0.47, 2.6], "300 to 400": [13.7, 0.593, 18.9, 0.48, 5.2], "400 to 500": [11.6, 0.466, 10.9, 0.46, 8.7], "500 to 600": [8.7, 0.412, 6.1, 0.42, 7.7], "600 to 700": [8.6, 0.326, 3.9, 0.35, 8.3], "700 to 800": [7.9, 0.235, 2.1, 0.28, 13.6], "800 to 900": [6.9, 0.208, 1.2, 0.2, 15.6], "900 to 1000": [6.0, 0.2, 0.8, 0.16, 15.3], "1000 to 1100": [5.7, 0.228, 0.6, 0.15, 12.8], "1100 to 1200": [4.3, 0.23, 0.4, 0.09, 7.6], "1200 to 1300": [0.7, 0.116, 0.0, 0.03, 1.2], "1300 to 1400": [0.1, 0.08, 0.0, 0.02, 0.3]}}, "dielectric_response": {"method": "Perturbation theory in r²SCAN+rVV10 by our DFT code, on a shifted 2×2×2 mesh, with the ions' part from the harmonic modes at Γ. One soft mode can dominate that part in a cell, so these are medians over every cell.", "known_error": "These weren't themselves checked against measurements. In 356 oxide cells both constants were a median 2% above those of a method in VASP, whose static constant erred by about 25% against measured oxides. That one was 1.6 to 1.8 times too high for five of nine films with much La or Zr, and only 0.4 to 0.6 of the four highest measured constants, those of Nb₂O₅, SrTa₂O₆, LaLuO₃ and a bismuth borate.", "electronic_dielectric_constant": 2.96, "static_dielectric_constant": 6.81, "mean_born_charges_e": {"Al": 2.79, "N": -2.16, "O": -1.84, "Si": 3.18}}, "run_times": ["r²SCAN+rVV10 relaxation, perturbation theory with a field and Allen–Feldman sums in our DFT code, 6 runs (97 to 102 atoms): 352 to 434 s each on 16 vCPUs (AMD EPYC)."]}